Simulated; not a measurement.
{"formula": "ScNi4Si", "space_group": "Cmmm", "property": "orbital make-up of the electronic states", "method": {"name": "r²SCAN, with Löwdin's projections of the states", "program": "our DFT code", "known_error": "In our tests on 61 crystals, our DFT code and VASP agreed within 0.05 eV on a centre and 1 point on a share nine times in ten, but another choice of orbitals often changes a share by 10 to 60% of itself, and typically moves a centre by 0.1 eV, or by 0.3 for an early metal's d and 0.7 for a metal's p."}, "notes": ["Our DFT code projects the states on free atoms' orbitals, made orthogonal by Löwdin's method, and our own script averages over energy, so counts and shares are approximate.", "A shell's centre is the mean energy of the middle 80% of its filled states, over all its element's atoms, and its marks are the means around their 10% and 90% points. Its count includes its share of the bonds, so a formally empty shell has one too.", "Energies are from the Fermi level, and states are counted down to −12 eV, or −17 for Sc 3d and Si 3p. A shell may have gaps between its marks, so its centre is a mean and needn't be a level. Weight in a distant band can pull a mark far out, and the centre too.", "Densities of states are of both spins, and are converged to about 5%, except beside narrow peaks and in dips. Those at the Fermi level are averaged over about 0.1 eV, so beside a steep edge they take in its tail.", "The rest of the states lies in shells that aren't named, such as most elements' outer s, or in no orbital, as between the atoms. Most metals' empty p shells aren't projected on, so their neighbours' counts and shares take in part of that weight.", "The d shell of Sc is wide enough to take in part of the neighbours' states, so its weight in the filled states and at the Fermi level can be too high."], "structure": {"cell": {"a": 4.858, "b": 7.897, "c": 3.909}, "sites": [["Sc", "2a", 0, 0, 0], ["Ni", "4f", 0.25, 0.25, 0.5], ["Ni", "4i", 0, 0.3387, 0], ["Si", "2c", 0.5, 0, 0.5]], "relaxed_in": "r²SCAN", "starting_structure": "a calculated one, made by putting other elements into a structure from the Materials Project or the Crystallography Open Database and relaxing it with the learned potential PET-OMat"}, "values": {"filled_shells": {"Sc 3d": {"electrons_per_atom": 1.8, "centre_eV": -2.47, "lower_mark_eV": -5.4, "upper_mark_eV": -0.4}, "Ni 3d": {"electrons_per_atom": 8.9, "centre_eV": -2.16, "lower_mark_eV": -3.9, "upper_mark_eV": -0.8}, "Si 3p": {"electrons_per_atom": 3.2, "centre_eV": -4.61, "lower_mark_eV": -6.6, "upper_mark_eV": -1.5}}, "states_at_the_fermi_level_per_eV_per_atom": 0.62, "mean_states_per_eV_per_atom_in_ranges_from_the_fermi_level": {"−1.5 to 0 eV": 1.55, "−0.3 to 0 eV": 0.62, "0 to 0.3 eV": 0.57, "0 to 1.5 eV": 0.56}, "shares_at_the_fermi_level_percent": {"Ni 3d": 59, "Sc 3d": 14, "Si 3p": 10, "the rest": 16}, "states_at_the_fermi_level_per_eV_per_atom_of_its_element": {"Sc 3d": 0.51, "Ni 3d": 0.55, "Si 3p": 0.39}}, "ground_state": {"method": "r²SCAN", "program": "our DFT code", "energy_above_hull_meV_per_atom": 5, "magnetic_order": "none"}, "notes_on_the_results": {"notes": ["Within 1.5 eV of the Fermi level the density of states, per eV and atom and averaged over about 0.1 eV, is highest (2.87) at −1.00 eV. It stays above half of that from −1.58 to −0.68 eV, which reaches beyond those 1.5 eV. Within 1.5 eV of the Fermi level it is lowest (0.40) at +1.40 eV."]}, "run_times": {"this_property": ["Our DFT code, r²SCAN single point with density of states (6 atoms, 9×9×9 k-mesh, 4,352-point k-mesh for the density of states): 14 s on 16 vCPUs (AMD EPYC)."]}}